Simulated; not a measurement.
{"kind": "a ferroelectric domain wall's energy and its barrier to moving", "material": "GaP", "phase": "wurtzite (P6₃mc), whose non-polar parent has flat hexagonal layers. That phase is assumed, and needn't be the stable one, nor switch in practice", "condition": "a bulk crystal strained across its polar axis, by −3% in both directions, with c relaxed, as in a film", "wall": "180° wall on (31-40), an IDB* with a kink every 3½ cells, whose step moves those kinks", "method": "Plane-wave PAW DFT at 0 K, with no applied field and no zero-point energy, in our DFT code, whose builds are named with the runs below. The main method is r²SCAN+rVV10, on whose forces the structures were relaxed. The periodic cell has 140 sites and two walls, and is 31 Å long. Its first two vectors are the single domain's, and its third was free, under that domain's own stress, so that the energies are enthalpies. The two domains were joined at a plane and relaxed, from 3 starts. The learned potential PET-MAD then relaxed 15 shaken or shifted copies of one wall, and found no other low form that passed our tests. The step is a climbing elastic band of 7 images, on which one wall moves by 0.89 Å to its next like place, everywhere at once. PET-MAD relaxed 4 starting paths, and DFT 2 of them, with steps that the potential proposed. All that was done again in r²SCAN and PBEsol, each from its own relaxed crystal. The values in LDA and HSE06 are single points on the main method's structures, stretched to each one's own lattice, which tend to agree better than separate relaxations would. Our DFT code's energies are on a 3×2×1 k-mesh through Γ, where the relaxations had it shifted, at a cutoff of 360 eV (300 in HSE06). Its search for lower electronic states was on for each of those points, which were closed shells, without spin. A real wall moves far more easily, by small nuclei and with the help of heat.", "numerical_checks": "In a few early wurtzites and PbTiO₃, VASP's wall energies and barriers on the same structures lay within 3% of these. In 19 walls a search three times as wide changed no energy by over 0.1%, and lowered no barrier by over 3.4 mJ/m² (7%). In short cells of 17 wurtzites and PbTiO₃ the RPA's wall energies lay 3 to 14% over r²SCAN's, and its barriers within 9%. In AgI, CuI and CuBr its energies were 25 to 290% higher, and its barriers up to 41%. In nine fluorites its energies lay within 3%, but for the Pbca wall's, which were about 10 mJ/m² (35 to 71%) lower, and its barriers were up to 54% higher. In longer cells GaN's values moved by under 1%, and the energy and barrier of PbTiO₃'s 90° wall by 1.5 and 11%.", "series": ["The 180° wall on (31-40), an IDB* with a kink every 3½ cells, whose step moves those kinks, in bulk GaP that is strained across its polar axis, changing the biaxial strain"], "lab_check": "No measured barrier or binding energy was found, nor any directly measured wall energy, so those are unchecked. The main method met five of six marks on walls' structure and gap, which were set beforehand. At GaN's (10-10) wall one domain's Ga layers lie 7.5 pm along c from the other's N layers, against a measured 8 ± 1 (7% less), and the wall expands by 4.7 pm, against 0 ± 4, which is the miss (1.7% of the planes' spacing; Labat et al., doi:10.1021/acsnano.5b03857). That plane is lower than (11-20), as is seen. The gap there is unchanged within 0.4%, where luminescence suggests a fall of 0.55% (arXiv:1607.04036). That met its mark only barely, so small changes of a gap shouldn't be trusted. In GaN with 31% Sc, the steps between facing columns are 2% larger for the metals, and 15% smaller for N, than those imaged in a film that its authors modelled at that share (arXiv:2312.08645).", "wall_energy_mJ_per_m2": {"r²SCAN+rVV10": 360.3, "r²SCAN": 336.9, "PBEsol": 320.5, "LDA": 346.8, "HSE06": 321.9}, "barrier_to_one_step_mJ_per_m2": {"r²SCAN+rVV10": 168.6, "r²SCAN": 168.2, "PBEsol": 162.7, "LDA": 170.4, "HSE06": 168.7}, "agreement": "The methods agree on the sign of the wall's energy, and span 11% of the largest value. The methods agree on the sign of the barrier, and span 5% of the largest value.", "frame": "The wall lies in the xy plane, with the domain A above it and B below, and a step moves it upwards, so that B grows. From the non-polar parent, A's cations are shifted against its anions towards +x, and B's towards −x, and at a 90° wall both towards +z as well. A row is a line of atoms along x.", "in_r²SCAN+rVV10": {"single_domain": {"lattice_Å": {"a": 3.716, "c": 6.395}, "tensile_stress_GPa": {"a": -7.2, "c": 0.0}, "change_of_polarisation_as_the_wall_passes_by_Berry_phases_µC_per_cm2": 201.4}, "expansion_across_the_wall_pm": 7, "offset_of_A's_cation_lattice_from_B's_along_x_and_y_pm": [100, -1], "rows_across_the_wall": {"columns": "element, height above the wall (Å), shift along x (Å) from the middle of its three anions in the basal plane and the two along c", "rows": ["Ga -7.3 -0.848", "Ga -7.0 -0.848", "Ga -6.4 -0.848", "Ga -6.1 -0.847", "Ga -5.5 -0.852", "Ga -5.2 -0.847", "Ga -4.6 -0.855", "Ga -4.3 -0.851", "Ga -3.7 -0.854", "Ga -3.4 -0.860", "Ga -2.8 -0.864", "Ga -2.5 -0.860", "Ga -1.9 -0.711", "Ga -1.6 -0.863", "Ga -1.0 -0.718", "Ga -0.7 -0.710", "Ga -0.1 -0.718", "Ga 0.1 0.718", "Ga 0.7 0.710", "Ga 1.0 0.718", "Ga 1.6 0.863", "Ga 1.9 0.711", "Ga 2.5 0.860", "Ga 2.8 0.864", "Ga 3.4 0.860", "Ga 3.7 0.854", "Ga 4.3 0.851", "Ga 4.6 0.854", "Ga 5.2 0.846", "Ga 5.5 0.852", "Ga 6.1 0.847", "Ga 6.4 0.848", "Ga 7.0 0.848", "Ga 7.3 0.848", "Ga 7.9 0.848"]}, "bonds_and_charges": {"about": "An ion's neighbours are the counter-ions within 1.27 times the mean of its three shortest bonds.", "in_a_domain": {"Ga": {"ions_by_number_of_neighbours": {"4": 2}, "shortest_mean_longest_bond_Å": [2.307, 2.318, 2.35], "least_and_most_Bader_charge": [0.93, 0.93]}, "P": {"least_and_most_Bader_charge": [-0.93, -0.93]}}, "within_2.9_Å_of_the_wall": {"Ga": {"ions_by_number_of_neighbours": {"4": 14}, "shortest_mean_longest_bond_Å": [2.277, 2.307, 2.357], "least_and_most_Bader_charge": [0.93, 0.93]}, "P": {"least_and_most_Bader_charge": [-0.94, -0.92]}}, "the_same_at_the_top_of_the_step": {"Ga": {"ions_by_number_of_neighbours": {"3": 1, "4": 12}, "shortest_mean_longest_bond_Å": [2.258, 2.304, 2.38], "least_and_most_Bader_charge": [0.92, 0.95]}, "P": {"least_and_most_Bader_charge": [-1.03, -0.91]}}}, "step": {"wall's_area_in_the_cell_Å2": 85.7, "images'_energies_meV": [0, 130, 639, 897, 610, 897, 636, 134, 0], "share_of_the_step's_dipole_by_formal_charges": [0.0, 0.04, 0.17, 0.29, 0.5, 0.71, 0.83, 0.96, 1.0], "furthest_move": "Ga, by 1.01 Å", "order": "The cell's 2 moving rows go one after another.", "field_that_would_tilt_every_image_below_the_start_to_first_order_MV_per_cm": 40.0}}, "in_r²SCAN": {"lattice_Å": {"a": 3.727, "c": 6.409}, "tensile_stress_GPa": {"a": -7.1, "c": 0.0}, "change_of_polarisation_as_the_wall_passes_by_Berry_phases_µC_per_cm2": 199.8}, "in_PBEsol": {"lattice_Å": {"a": 3.718, "c": 6.396}, "tensile_stress_GPa": {"a": -6.7, "c": 0.0}, "change_of_polarisation_as_the_wall_passes_by_Berry_phases_µC_per_cm2": 201.2}, "band_edges": {"about": "On the k-mesh, with the potentials lined up in the middles of the domains.", "r²SCAN+rVV10": {"gap_of_a_single_domain_eV": 1.508, "gap_of_the_cell_with_walls_eV": 1.502, "shifts_of_its_valence_and_conduction_edges_eV": [-0.03, -0.03]}, "HSE06": {"gap_of_a_single_domain_eV": 1.99, "gap_of_the_cell_with_walls_eV": 1.997, "shifts_of_its_valence_and_conduction_edges_eV": [-0.03, -0.02]}}, "structure_in_r²SCAN+rVV10": {"about": "The atoms within 5.5 Å of the plane where the domains were joined, in Å.", "cell": [[6.395, 0.0, 0.0], [0.0, 13.399, 0.0], [0.0, 7.717, 31.379]], "atoms": ["Ga -0.500 10.200 -5.232", "P 3.545 10.195 -5.240", "Ga 2.694 -1.144 -4.651", "P 0.346 -1.138 -4.635", "Ga -0.502 6.601 -4.348", "P 3.545 6.591 -4.351", "Ga 2.694 8.650 -3.752", "P 0.346 8.657 -3.738", "Ga -0.508 3.003 -3.462", "P 3.555 2.998 -3.476", "Ga 2.688 5.039 -2.873", "P 0.357 5.049 -2.872", "Ga -0.508 -0.615 -2.553", "P 3.564 -0.628 -2.575", "Ga 2.695 1.423 -2.055", "P 0.339 1.440 -2.016", "Ga -0.509 9.178 -1.654", "P 3.564 9.163 -1.675", "Ga 2.693 11.211 -1.144", "P 0.340 11.229 -1.105", "Ga -0.499 5.615 -0.823", "P 3.548 5.580 -0.818", "Ga 2.694 7.609 -0.234", "P 0.351 7.633 -0.200", "Ga 0.498 1.961 0.235", "P 2.841 1.937 0.201", "Ga 3.691 3.956 0.822", "P -0.356 3.990 0.818", "Ga 0.499 11.758 1.148", "P 2.852 11.740 1.108", "Ga 3.701 0.392 1.656", "P -0.372 0.407 1.676", "Ga 0.497 8.148 2.055", "P 2.853 8.130 2.017", "Ga 3.700 10.185 2.556", "P -0.372 10.198 2.578", "Ga 0.504 4.532 2.873", "P 2.835 4.521 2.872", "Ga 3.700 6.567 3.461", "P -0.363 6.573 3.475", "Ga 0.498 0.920 3.755", "P 2.846 0.913 3.740", "Ga 3.694 2.969 4.348", "P -0.353 2.979 4.350", "Ga 0.498 10.713 4.654", "P 2.846 10.708 4.639", "Ga 3.692 12.769 5.235", "P -0.353 12.774 5.243"]}, "run_times": ["r²SCAN+rVV10 relaxation of the unit cell in our DFT code, with starts or steps proposed by the learned potential PET-MAD, and its Berry phases, 2 runs (4 atoms): 29 to 64 s each on 8 vCPUs (AMD EPYC, Intel Xeon).", "r²SCAN+rVV10 relaxations and elastic bands of a clean wall in our DFT code, with starts or steps proposed by the learned potential PET-MAD (140 atoms): 2,902 s on 16 vCPUs (AMD EPYC).", "r²SCAN+rVV10 single points in our DFT code, with a search for lower electronic states (140 atoms): 182 s on 16 vCPUs (Intel Xeon 6975P-C).", "LDA relaxation of the unit cell in our DFT code, with starts or steps proposed by the learned potential PET-MAD, and its Berry phases, 2 runs (4 atoms): 23 to 89 s each on 8 vCPUs (AMD EPYC, Intel Xeon).", "LDA single points in our DFT code, with a search for lower electronic states (140 atoms): 58 s on 16 vCPUs (AMD EPYC 9R45).", "HSE06 relaxation of the unit cell in our DFT code, with starts or steps proposed by the learned potential PET-MAD, 2 runs (4 atoms): 19 to 53 s each on 8 vCPUs (AMD EPYC, Intel Xeon).", "HSE06 single points in our DFT code, with a search for lower electronic states (140 atoms): 41 s on one H100.", "r²SCAN relaxation of the unit cell in our DFT code, with starts or steps proposed by the learned potential PET-MAD, and its Berry phases, 2 runs (4 atoms): 24 to 69 s each on 8 vCPUs (AMD EPYC, Intel Xeon).", "r²SCAN relaxations and elastic bands of a clean wall in our DFT code, with starts or steps proposed by the learned potential PET-MAD (140 atoms): 9,780 s on 16 vCPUs (Intel Xeon).", "r²SCAN single points in our DFT code, with a search for lower electronic states (140 atoms): 120 s on 16 vCPUs (AMD EPYC).", "PBEsol relaxation of the unit cell in our DFT code, with starts or steps proposed by the learned potential PET-MAD, and its Berry phases, 2 runs (4 atoms): 20 to 27 s each on 8 vCPUs (AMD EPYC).", "PBEsol relaxations and elastic bands of a clean wall in our DFT code, with starts or steps proposed by the learned potential PET-MAD (140 atoms): 4,492 s on 16 vCPUs (Intel Xeon).", "PBEsol single points in our DFT code, with a search for lower electronic states (140 atoms): 152 s on 16 vCPUs (Intel Xeon)."]}